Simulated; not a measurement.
{"formula": "TlZnMoF6", "space_group": "Imma", "property": "Bader charges", "method": {"name": "r²SCAN+U (U = 2.7 eV on Mo), with Bader's analysis of the density", "program": "our DFT code", "known_error": "In our tests on over 100 crystals, our DFT code's and VASP's mean charges of an element differed by 0.01 e in the median, and by about 0.3 e at most, in perchlorates, where our DFT code's match a calculation with all the electrons."}, "notes": ["A Bader charge is not an oxidation state: in a salt it's usually smaller, and in an alloy it also counts how the atoms share the space.", "Our own script averages the atoms' charges, and gives any maximum of the density on a bond between two like atoms of a non-metal or metalloid to those atoms.", "The values leave out spin–orbit coupling.", "The remaining notes are on the crystal's structure and ground state.", "The gap in r²SCAN+U may be too narrow, but a U on Mo or W can also open a gap in a crystal that is really a metal.", "r²SCAN+U can choose the wrong magnetic order, or give one to a crystal that really has none."], "values": {"mean_charges_e": {"Tl": 0.9, "Zn": 1.54, "Mo": 2.18, "F": -0.77}, "mean_basin_volumes_Å3": {"Tl": 33.6, "Zn": 8.4, "Mo": 13.0, "F": 14.9}}, "structure": {"cell": {"a": 7.404, "b": 7.649, "c": 10.774}, "sites": [["Tl", "4e", 0, 0.25, 0.5434], ["Zn", "4c", 0.25, 0.25, 0.25], ["Mo", "4a", 0, 0, 0], ["F", "4e", 0, 0.25, 0.3058], ["F", "4e", 0, 0.25, 0.9245], ["F", "16j", 0.2112, 0.0651, 0.1153]], "relaxed_in": "r²SCAN+U (U = 2.7 eV on Mo)", "starting_structure": "a calculated one from the Alexandria database"}, "ground_state": {"method": "r²SCAN+U", "program": "our DFT code", "energy_above_hull_meV_per_atom": 9, "magnetic_order": "antiferromagnetic"}, "notes_on_the_results": {"notes": ["The basins leave out 6% of the cell, where the density is under 0.001 electrons per bohr³."]}, "run_times": {"this_property": ["Our DFT code, r²SCAN+U single point with Bader charges (18 atoms, 5×5×5 k-mesh, spin-polarised): 40 s on 16 vCPUs (Intel Xeon)."]}}